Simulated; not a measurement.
{"formula": "Ba(OH)I", "space_group": "Pnma", "property": "point defect", "of": {"defect": "O on I's site"}, "method": {"name": "r²SCAN+rVV10 supercell at one k-point, searched from several starting structures in PBEsol, corrected for its size, and set against HSE06's band edges", "program": "VASP 6.6.1, with our DFT code for the band edges and the permittivity, and pydefect 0.10.1 for the correction"}, "notes": ["Charges from +3 to −1 were calculated, in a supercell of 64 atoms whose images lie 12.0 Å apart. There, at one mean-value k-point, away from Γ, VASP relaxed 17 defect structures with PBEsol, and then, with r²SCAN+rVV10, the best at each charge that the defect held. A relaxation stops, often at its first step in the second functional, once it is predicted to gain under 4 meV more in the first or 8 meV in the second, and that gain is counted. One that runs out of steps may have up to 50 meV left. The size correction (after Kumagai and Oba) uses a static permittivity of 7.2 to 9.9 by axis.", "The remaining notes are on the crystal's structure and ground state.", "The gap in r²SCAN+rVV10 is typically 20 to 30% too narrow, by our tests.", "With spin–orbit coupling a gap in r²SCAN+rVV10 is usually too narrow, so it needn't be nearer the real one than the gap without."], "caution": "Some of these results are doubtful; see the notes after them.", "structure": {"cell": {"a": 7.981, "b": 4.481, "c": 11.002}, "sites": [["Ba", "4c", 0.1884, 0.25, 0.0813], ["O", "4c", 0.3676, 0.25, 0.4646], ["H", "4c", 0.285, 0.25, 0.4005], ["I", "4c", 0.4695, 0.25, 0.8195]], "relaxed_in": "r²SCAN+rVV10", "starting_structure": "a calculated one from the Materials Project"}, "values": {"stable_charges": null, "transition_levels": null, "formation_energy_with_fermi_level_at_valence_band_top_eV": null, "formation_energy_with_fermi_level_in_mid_gap_eV": null}, "ground_state": {"method": "r²SCAN+rVV10", "program": "our DFT code", "energy_above_hull_meV_per_atom": 0, "magnetic_order": "none"}, "notes_on_the_results": {"notes": ["The band edges are HSE06's, by our DFT code, 5.3 eV apart. Aligned by the mean electrostatic potential, HSE06's valence-band top lies 0.43 eV below r²SCAN+rVV10's, and its conduction-band bottom 0.15 eV above r²SCAN+rVV10's, whose gap is 4.70 eV with the supercell's settings. These values leave out spin–orbit coupling, which narrows the ground state's gap by 0.28 eV. Unless it is said below, a deep level stays put while those edges move, so its depth changes by that edge's shift.", "The defect's levels aren't settled, since at a charge of 0 a run didn't finish or didn't settle, and at a charge of +3 the whole cell rearranged. Started from the same rearrangement, the perfect supercell gains nothing that matters in PBEsol, so the rearrangement is the defect's own, and reaches too far for this cell.", "The study goes on without counting those runs of the defect, so none of the numbers below is settled. That leaves no calculated state at a charge of +3, though one there may be stable. It may lie far lower, so any formation energy below may be far too high, and any charge beyond those that were calculated is a guess. As the Fermi level rises through the gap, the defect's charge goes from +1 to 0, then −1. (+1/0) lies 1.70 eV above the valence-band top and 3.57 eV below the conduction-band bottom. (0/−1) lies 1.86 eV above the valence-band top and 3.41 eV below the conduction-band bottom. A missing state could only deepen the acceptor level.", "At a charge of −1, it has 3 Ba at 2.46 to 2.58 Å and 2 H at 3.93 Å, where I had 4 H at 3.15 to 3.84 Å and 5 Ba at 3.65 to 3.70 Å (of which 2 Ba are now 4.23 Å away and 2 H are now 3.60 to 3.63 Å away), and lies 0.7 Å off the site, and one Ba atom has moved 1.4 Å towards the defect's site. At a charge of 0, with one unpaired electron and 86% of the atoms' spin on one O, it has 3 Ba at 2.68 to 2.78 Å, 1 I at 3.02 Å and 2 H at 3.32 to 3.35 Å, where I had 4 H at 3.15 to 3.84 Å and 5 Ba at 3.65 to 3.70 Å (of which 2 Ba are now 4.84 Å away and 2 H are now 4.17 Å away), and lies 1.3 Å off the site, and one Ba atom has moved 1.1 Å towards the defect's site. At a charge of +1, it has 1 I at 1.94 Å, 2 Ba at 2.78 Å and 2 H at 3.03 to 3.07 Å, where I had 4 H at 3.15 to 3.84 Å and 5 Ba at 3.65 to 3.70 Å (of which 3 Ba are now 4.11 to 5.96 Å away and 2 H are now 4.90 Å away), and lies 2.5 Å off the site.", "Formation energy, not settled: 1.22 eV with the Fermi level in mid-gap (0.30 eV at the valence-band top and −1.42 eV at the conduction-band bottom), under the conditions of growth that favour the defect most, with chemical potentials, counted from the elements at 0 K, of −1.41 eV for O and −1.27 eV for I, in equilibrium with solid Ba(OH)₂ from the Materials Project, solid Ba₄O₃I₂ from our own calculations and solid Ba₅I₂O₁₂ from the Materials Project. Under the conditions that favour it least, it costs 1.25 eV more. Where the energy is below zero, the defect would form until it had moved the Fermi level.", "At a charge of 0 the defect can capture an electron from the conduction-band bottom, which frees 3.41 eV. Its luminescence isn't settled, since its levels aren't, so these numbers are only for information. The atoms then move, by 10.1 amu^½ Å in mass-weighted distance, and give 1.39 eV to phonons, so the emission peaks at 2.03 eV. Of that relaxation, 0.34 eV is the correction for the cell's size, mostly for the ions' polarisation beyond it. The motion and its forces are only those within the cell. By the forces that set off that motion, the phonons' mean energy is 22 meV, and so the Huang–Rhys factor is 64. That makes the band 0.41 eV wide at half its height in the cold, and 0.65 eV at 300 K. The two states' parabolas cross 0.74 eV up, which is the classical barrier to capture without light. Any error in HSE06's gap passes into these energies.", "At a charge of +3 and 0 at least one starting structure didn't settle, or rearranged the whole cell, and is left out.", "These further numbers aren't settled. A state at a charge of +3 isn't counted, since the whole cell rearranged. If it is counted, then by r²SCAN+rVV10's own states, at +3, +2, +1, 0 and −1, the uncounted state at a charge of +3 misses being stable by 1.20 eV. A carrier in a wide orbital is counted from its band edge there, and moves with it from r²SCAN to HSE06. The energy of so spread a hole depends on the cell. At its one k-point, the perfect crystal's highest filled level lies 0.04 eV below the valence-band top.", "At a charge of +1 it has moved so far that it is really an interstitial beside a vacancy. Only the nearest neighbours are listed, so longer bonds may be left out."], "on_the_method": {"known_error": "This sort of defect wasn't checked systematically, but donors' levels deeper than 0.1 eV were 0.4 eV from measured ones on average, and anion vacancies' 0.6 eV; formation energies were 0.5 eV off for Schottky and Frenkel pairs, nearly all in halides, and a like calculation of neutral oxygen vacancies was 0.8 eV off."}}, "run_times": {"this_property": ["Our DFT code, r²SCAN single point, 2 runs (16 atoms): 10 s (30 k-points) and 23 s (108 k-points) on 4 vCPUs (AMD EPYC).", "Our DFT code, r²SCAN single point with band energies (16 atoms, 30 k-points, bands at 66 k-points): 23 s on 16 vCPUs (Intel Xeon).", "Our DFT code, r²SCAN single point with band energies, 2 runs (16 atoms, 30 k-points): 13 s (bands at 6 k-points) and 14 s (bands at 9 k-points) on 4 vCPUs (AMD EPYC).", "Our DFT code, HSE06 single point with band energies (16 atoms, 20 k-points, bands at 2 k-points): 66 s on 16 vCPUs (AMD EPYC).", "Our DFT code, r²SCAN single point with band energies (16 atoms, 72 k-points, bands at 4 k-points): 18 s on 4 vCPUs (Intel Xeon).", "Our DFT code, r²SCAN DFPT Γ-point phonons, permittivity and Born charges with their ground state (16 atoms, 30 k-points, further k-points of its own for the field's response): 44 s on 16 vCPUs (AMD EPYC).", "pydefect, finite-size charge corrections, 18 runs: 2 to 4 s each on 4 vCPUs (AMD EPYC), summing to 50 s.", "Its runs, timed or not, include those on the perfect crystal, and any on an element, but not those behind its hull of competing phases."]}}